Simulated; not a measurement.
{"formula": "ZrAu6Ga", "space_group": "C2/m", "property": "relaxed structure and formation energy", "method": {"name": "r²SCAN", "program": "our DFT code", "known_error": "On alloys and other crystals with few anions or none in our tests, it missed measured formation enthalpies by 0.05 eV per atom and volumes by 1.5% on average. Its competing phases and elements may have used any of our builds. Put on one zero, their energies agreed within 0.13 meV per atom in nine of ten, but about one magnetic run in fifty ended in another state."}, "notes": ["A learned potential took the relaxation's first steps, and DFT finished it. No distortion of lower symmetry was looked for, except any that an order of spins or orbitals brings, so the crystal may be unstable against one.", "The values with spin–orbit coupling rest on a further run, with no atom moved. All the others leave it out. In our tests on six compounds, our DFT code and VASP differed by 0.01 eV per atom on average in the coupling's effect on the formation energy.", "The hull is built from a list of measured and predicted phases of these elements, in the same method. Most of those were relaxed by a learned potential and then loosely by DFT, which in a few left the potential's cell as it was.", "In our tests the cohesive energies of 22 transition metals missed by 0.4 eV per atom on average, and a compound carries its elements' errors in proportion.", "The states at the Fermi level are averaged over about 0.1 eV.", "A label such as Au1 counts that element's sites, in the structure's order.", "The formation energy is relative to ω-Zr (lower in r²SCAN than its usual form), fcc Au and α-Ga.", "Our list of phases has no other structure of this formula, so none was compared."], "values": {"formation_energy_eV_per_atom": -0.284, "energy_above_hull_meV_per_atom": 64, "cohesive_energy_eV_per_atom": 3.92, "band_gap_eV": 0.0, "states_at_fermi_level_per_eV_per_atom": 0.23, "unenhanced_sommerfeld_coefficient_mJ_per_K2_per_mol_of_atoms": 0.55, "density_g_per_cm3": 15.73, "volume_Å3_per_atom": 17.72, "magnetic_order": "none", "formation_energy_with_spin_orbit_eV_per_atom": -0.299, "band_gap_with_spin_orbit_eV": 0.0, "states_at_fermi_level_with_spin_orbit_per_eV_per_atom": 0.23, "dimensions_of_bonding": 3, "is_polar": false, "nearest_neighbours_Å": {"Au–Ga": 2.69, "Zr–Au": 2.85, "Au–Au": 2.86}, "neighbours": {"Zr": "12 Au at 2.85 to 2.99 Å [cuboctahedron]", "Au1": "3 Ga (1 at 2.69 and 2 at 3.11 Å), 1 Zr at 2.85 Å and 8 Au at 2.86 to 2.99 Å [cuboctahedron]", "Au2": "8 Au at 2.90 to 2.99 Å, 3 Zr (1 at 2.92 and 2 at 2.95 Å) and 1 Ga at 2.94 Å [cuboctahedron]", "Au3": "2 Ga at 2.84 Å, 8 Au at 2.88 to 2.99 Å and 2 Zr at 2.99 Å [cuboctahedron]", "Ga": "12 Au at 2.69 to 3.11 Å [cuboctahedron]"}, "shortest_distances_of_other_pairs_Å": {"Zr–Ga": 3.96}, "lowest_mixture_of_other_formulas": [{"formula": "ZrAu4", "space_group": "Pnma", "share_of_atoms": 0.625, "formation_energy_eV_per_atom": -0.464, "structure_is_from": "the Materials Project"}, {"formula": "Au3Ga2", "space_group": "Pnma", "share_of_atoms": 0.312, "formation_energy_eV_per_atom": -0.187, "structure_is_from": "Alexandria"}, {"formula": "Au", "share_of_atoms": 0.062}], "energy_above_that_mixture_meV_per_atom": 64}, "structure": {"cell": {"a": 9.18, "b": 4.269, "c": 7.925, "beta": 114.11}, "sites": [["Zr", "2a", 0, 0, 0], ["Au", "4i", 0.2307, 0, 0.3727], ["Au", "4i", 0.2575, 0, 0.8741], ["Au", "4i", 0.4915, 0, 0.2597], ["Ga", "2c", 0, 0, 0.5]], "relaxed_in": "r²SCAN", "before_relaxation": {"source": "a calculated one from the Alexandria database", "space_group": "C2/m", "cell": {"a": 9.299, "b": 4.303, "c": 8.039, "beta": 114.77}, "sites": [["Zr", "2a", 0, 0, 0], ["Au", "4i", 0.2345, 0, 0.3733], ["Au", "4i", 0.256, 0, 0.8735], ["Au", "4i", 0.4932, 0, 0.2573], ["Ga", "2c", 0, 0, 0.5]]}}, "notes_on_the_results": {"notes": ["No lower state came from starting with parallel or opposed spins."]}, "run_times": {"relaxation_and_ground_state": ["The learned potential PET-MAD, first guess at the structure, which DFT may not use (8 atoms): 17 s on 4 vCPUs (Intel Xeon).", "Our DFT code, r²SCAN single point, 7 runs (8 atoms): from 7 s to 28 s (both of those: 240 k-points, light settings) on 4 vCPUs, summing to 97 s.", "Our DFT code, r²SCAN single point, 5 runs: from 12 s (8 atoms, 720 k-points) to 26 s (16 atoms, 120 k-points, spin-polarised, light settings) on 16 vCPUs, summing to 87 s.", "Our DFT code, r²SCAN relaxation, 2 runs (8 atoms): 14 s (288 k-points, 7 steps) and 20 s (720 k-points, 5 steps) on 16 vCPUs (AMD EPYC).", "Our DFT code, r²SCAN single point with band energies (8 atoms, 375 k-points, bands at 432 k-points): 16 s on 16 vCPUs (AMD EPYC).", "Our DFT code, r²SCAN single point with density of states (8 atoms, 144 k-points, 1,152-point k-mesh for the density of states): 14 s on 16 vCPUs (AMD EPYC).", "Our DFT code, r²SCAN+SOC single point with density of states (8 atoms, 144 k-points, 1,152-point k-mesh for the density of states): 26 s on 16 vCPUs (AMD EPYC).", "Together these used 55 vCPU-minutes."]}}